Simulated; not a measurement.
{"material": "amorphous Si₆₇La₁₉Ti₁₄ oxide", "nominal_atomic_percent": {"La": 6.54, "O": 65.58, "Si": 23.06, "Ti": 4.82}, "how_its_cells_were_made": "The learned potential PET-MAD-S 1.6 cooled 6 melts of about 99 atoms (starting temperature 3800 to 4200 K) at 84 to 92 K/ps, with its pressure corrected to DFT's, to 45% of their starting temperature, and then to 300 K in a few ps. VASP, in r²SCAN+rVV10 without spin, then relaxed each glass's atoms and volume at 0 K. Springs kept the hot anions from pairing. So fast a quench leaves more disorder than a real glass has, and the composition may really crystallise or unmix.", "cell": "Number 1 of 6. One cell's values scatter about the glass's.", "atoms_in_the_cell": {"La": 6, "O": 65, "Si": 23, "Ti": 5}, "structure": {"method": "A learned potential's quench, last relaxed in r²SCAN+rVV10 by our DFT code.", "cubic_cell_side_angstrom": 11.163, "positions_angstrom": {"La": [[9.05, 4.54, 2.12], [4.08, 7.92, 4.31], [3.66, 1.09, 11.04], [5.13, 1.21, 3.55], [7.17, 4.43, 8.95], [7.65, 1.44, 0.2]], "O": [[4.1, 9.76, 11.13], [3.08, 5.58, 9.24], [9.39, 0.18, 3.81], [3.4, 5.97, 3.1], [3.22, 8.7, 2.28], [10.98, 0.31, 8.51], [5.68, 4.0, 7.41], [10.16, 3.92, 0.22], [10.85, 9.64, 10.51], [10.76, 7.54, 8.88], [8.02, 6.49, 8.3], [9.53, 2.72, 4.48], [3.35, 3.19, 6.27], [4.79, 1.18, 6.85], [1.45, 2.43, 0.75], [9.01, 0.78, 6.97], [0.79, 5.71, 2.32], [0.14, 7.16, 0.19], [7.89, 4.73, 4.57], [5.71, 1.78, 9.45], [7.38, 4.0, 0.25], [3.66, 9.03, 6.32], [10.53, 4.94, 4.92], [6.73, 10.97, 7.76], [1.14, 7.48, 4.75], [1.68, 0.26, 10.32], [5.39, 10.02, 3.76], [8.6, 9.35, 8.0], [6.05, 6.69, 4.42], [2.85, 0.92, 5.05], [10.1, 6.98, 6.33], [5.27, 4.16, 4.8], [4.44, 10.85, 8.94], [0.42, 0.66, 5.92], [5.77, 8.53, 1.56], [1.31, 9.76, 7.33], [8.47, 2.44, 9.19], [8.82, 7.99, 10.49], [6.37, 4.81, 2.45], [2.26, 3.63, 2.91], [10.32, 1.04, 10.9], [7.86, 9.37, 2.97], [7.16, 1.54, 4.4], [5.34, 2.64, 1.24], [5.77, 8.53, 9.4], [8.56, 2.13, 2.2], [1.27, 4.97, 7.09], [0.41, 8.4, 2.4], [2.63, 5.01, 0.66], [9.56, 6.67, 2.11], [7.95, 9.93, 5.57], [1.35, 10.08, 4.19], [3.17, 1.18, 2.15], [9.06, 3.75, 6.91], [1.9, 7.24, 7.3], [3.93, 7.25, 0.06], [11.16, 2.9, 8.89], [3.81, 5.66, 6.65], [5.08, 4.94, 10.99], [0.88, 1.44, 3.34], [10.1, 8.97, 4.48], [7.58, 10.5, 10.44], [3.12, 8.65, 8.93], [2.25, 1.12, 7.64], [6.29, 0.04, 1.71]], "Si": [[3.28, 1.61, 6.49], [5.94, 4.11, 1.0], [0.13, 11.12, 10.14], [0.96, 0.15, 7.37], [2.57, 8.74, 7.4], [1.9, 2.18, 2.29], [9.21, 4.06, 5.32], [0.45, 8.74, 3.97], [8.6, 1.6, 3.73], [8.11, 10.63, 7.01], [4.59, 4.26, 6.29], [5.5, 0.72, 8.25], [6.35, 9.77, 2.48], [1.31, 0.48, 4.56], [6.34, 5.19, 4.09], [2.54, 5.79, 7.7], [2.33, 5.15, 2.29], [3.63, 5.73, 10.8], [4.19, 8.51, 1.08], [8.8, 9.88, 4.18], [4.4, 9.35, 9.56], [10.45, 8.08, 10.37], [11.08, 6.99, 1.79]], "Ti": [[0.01, 2.73, 10.71], [9.67, 2.25, 7.96], [0.42, 6.13, 5.85], [7.54, 9.02, 9.67], [9.31, 7.54, 7.81]]}}, "density": {"method": "The volume that VASP's r²SCAN+rVV10 gave after the learned potential's quench.", "known_error": "It was 4% from the measured density (root mean square) in 45 oxide glasses and dense films.", "g_per_cm3": 3.29}, "thermal_conductivity": {"method": "Calculated by the harmonic theory of Allen and Feldman, in r²SCAN+rVV10 without spin, by our plane-wave PAW DFT code. That relaxed the cell's atoms again at its volume, to 0.003 eV/Å, and found its force constants by perturbation theory, at 500 eV and Γ. They were interpolated to 4×4×4 wavevectors, with the long-ranged forces of the Born charges. A mode's diffusivity sums its couplings to the others by the heat flux, and we gave that sum's delta function a Gaussian's standard deviation of 1.4 meV, which is four spacings of the lower half of the modes. The modes have Bose–Einstein statistics, and the structure is frozen at every temperature. Anharmonicity, the long free paths of sound waves, any electrons' heat and a film's interfaces are left out.", "known_error": "It usually reads low, and it failed its check on films. For about 55 bulk oxide glasses at room temperature, it gave a median 0.8 of the measured value, and 0.65 to 1.1 for eight in ten. About a quarter of those were measured as diffusivities, which we multiplied by our own heat capacities. For 19 oxide and nitride films the median was 0.8 too, but that range was 0.5 to 1.6, and it predicted the changes between one laboratory's films no better than assuming none. In–Zn and In–Ga–Zn oxides read 0.45 to 0.75, and no oxide of Hf or Zr could be checked. Other temperatures are nearly unchecked, and the cold values can be much lower still, as Si₃N₄'s was at 100 K.", "cautions": ["Some of these results are doubtful; see the notes after them."], "at_300_k_w_per_m_k": 0.713, "along_x_y_and_z_at_300_k_w_per_m_k": [0.666, 0.718, 0.756], "by_temperature_w_per_m_k": {"100 K": 0.371, "150 K": 0.501, "200 K": 0.593, "250 K": 0.661, "300 K": 0.713, "400 K": 0.785, "500 K": 0.831, "600 K": 0.861}, "notes_on_the_results": {"cautions": ["In this cell, some interpolated modes away from Γ are imaginary, and are left out."]}}, "dielectric_response": {"method": "Perturbation theory in r²SCAN+rVV10 by our DFT code, on a shifted 2×2×2 mesh, with the ions' part from the harmonic modes at Γ. One soft mode can dominate that part in a cell.", "known_error": "These weren't themselves checked against measurements. In 356 oxide cells both constants were a median 2% above those of a method in VASP, whose static constant erred by about 25% against measured oxides. That one was 1.6 to 1.8 times too high for five of nine films with much La or Zr, and only 0.4 to 0.6 of the four highest measured constants, those of Nb₂O₅, SrTa₂O₆, LaLuO₃ and a bismuth borate.", "electronic_dielectric_constant": 2.83, "static_dielectric_constant": 8.79, "mean_born_charges_e": {"La": 4.0, "O": -1.85, "Si": 3.35, "Ti": 3.83}}, "run_times": ["r²SCAN+rVV10 relaxation, perturbation theory with a field and Allen–Feldman sums in our DFT code (99 atoms): 432 s on 16 vCPUs (AMD EPYC)."]}